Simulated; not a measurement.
{"formula": "HfCo2", "space_group": "Fd-3m", "property": "orbital make-up of the electronic states", "method": {"name": "r²SCAN, with Löwdin's projections of the states", "program": "our DFT code", "known_error": "In our tests on 61 crystals, our DFT code and VASP agreed within 0.05 eV on a centre and 1 point on a share nine times in ten, but another choice of orbitals often changes a share by 10 to 60% of itself, and typically moves a centre by 0.1 eV, or by 0.3 for an early metal's d and 0.7 for a metal's p."}, "notes": ["Our DFT code projects the states on free atoms' orbitals, made orthogonal by Löwdin's method, and our own script averages over energy, so counts and shares are approximate.", "A shell's centre is the mean energy of the middle 80% of its filled states, over all its element's atoms, and its marks are the means around their 10% and 90% points. Its count includes its share of the bonds, so a formally empty shell has one too.", "Energies are from the Fermi level, and states are counted down to −12 eV, or −17 for Hf 5d. A shell may have gaps between its marks, so its centre is a mean and needn't be a level. Weight in a distant band can pull a mark far out, and the centre too.", "Densities of states are of both spins, and are converged to about 5%, except beside narrow peaks and in dips. Those at the Fermi level are averaged over about 0.1 eV, so beside a steep edge they take in its tail.", "The rest of the states lies in shells that aren't named, such as most elements' outer s, or in no orbital, as between the atoms. Most metals' empty p shells aren't projected on, so their neighbours' counts and shares take in part of that weight.", "These states are calculated without spin–orbit coupling, which would split Hf 5d.", "The remaining notes are on the crystal's structure and ground state.", "r²SCAN puts the magnetic metals Cr, Fe and Co too low in energy beside many of their compounds, so one that has been made can seem unstable, most of all where that element is among its competing phases.", "r²SCAN can give a metal moments that are too large, or that the real one lacks, and can choose the wrong order."], "caution": "The crystal's structure or ground state is in some doubt; see the notes after the results.", "values": {"filled_shells": {"Hf 5d": {"electrons_per_atom": 3.2, "centre_eV": -2.81, "lower_mark_eV": -5.1, "upper_mark_eV": -0.7}, "Co 3d": {"electrons_per_atom": 7.8, "centre_eV": -2.53, "lower_mark_eV": -4.3, "upper_mark_eV": -0.8}}, "states_at_the_fermi_level_per_eV_per_atom": 0.43, "mean_states_per_eV_per_atom_in_ranges_from_the_fermi_level": {"−1.5 to 0 eV": 0.88, "−0.3 to 0 eV": 0.63, "0 to 0.3 eV": 0.42, "0 to 1.5 eV": 1.19}, "shares_at_the_fermi_level_percent": {"Co 3d": 52, "Hf 5d": 30, "the rest": 18}, "states_at_the_fermi_level_per_eV_per_atom_of_its_element": {"Hf 5d": 0.39, "Co 3d": 0.34}}, "structure": {"origin_choice": 2, "cell": {"a": 6.89}, "sites": [["Hf", "8a", 0.125, 0.125, 0.125], ["Co", "16d", 0.5, 0.5, 0.5]], "relaxed_in": "r²SCAN", "starting_structure": "a measured one from the Crystallography Open Database"}, "ground_state": {"method": "r²SCAN", "program": "our DFT code", "energy_above_hull_meV_per_atom": 22, "magnetic_order": "ferromagnetic"}, "notes_on_the_results": {"notes": ["Within 1.5 eV of the Fermi level the density of states, per eV and atom and averaged over about 0.1 eV, is highest (1.96) at +0.65 eV. It stays above half of that from +0.38 to +1.33 eV. Within 1.5 eV of the Fermi level it is lowest (0.41) at +0.10 eV.", "The remaining notes are on the crystal's structure and ground state.", "Learned potentials relaxed some other structures of this formula and put them higher, and DFT didn't calculate them, so one may still be lower."]}, "run_times": {"this_property": ["Our DFT code, r²SCAN single point with density of states (6 atoms, 9×9×9 k-mesh, 17×17×17 k-mesh for the density of states, spin-polarised): 50 s on 4 vCPUs (AMD EPYC)."]}}